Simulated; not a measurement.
{"formula": "CoIrCuSi", "space_group": "F-43m", "property": "optical response and colour of a metal", "method": {"name": "r²SCAN", "program": "dft", "known_error": "In our tests on 21 metals, its reflectance near 633 nm missed the measured one by 4 percentage points in the median, but by 19 to 28 in copper, TiN and AuAl₂, and in an earlier test by 38 in VN."}, "notes": ["The spectrum is that of independent particles, without local fields or spin–orbit coupling. The free electrons' damping isn't calculated, but taken as 0.1 eV. The transitions between bands are smeared by 0.1 eV, and their lifetimes, which would smooth peaks and dips, are left out.", "A reflectance is a flat surface's at normal incidence, and the colour is that of its mirror reflection in daylight. They and ε are means over polarisations. The film is free-standing and has that mean ε, and the sunlight is AM1.5G. The sphere is far smaller than the wavelength, and a value for a range is a mean over photon energy.", "The lowest plasmon is taken as the first energy at which ε₁ rises through zero with an ε₂ under 2, or under 5 if that zero is sharp. The strongest peak of energy loss can lie far higher. Over 8 eV ε₁ often grazes zero, so the plasmon can be many eV wide, and another zero could have counted. Its energy hasn't been tested against measurement.", "The remaining notes are on the crystal's structure and ground state.", "r²SCAN puts the magnetic metals Cr, Fe and Co too low in energy beside many of their compounds, so one that has been made can seem unstable, most of all where that element is among its competing phases.", "r²SCAN can give a metal moments that are too large, or that the real one lacks, and can choose the wrong order."], "caution": "Some of these results are doubtful; see the notes after them.", "structure": {"cell": {"a": 5.76}, "sites": [["Co", "4a", 0, 0, 0], ["Ir", "4b", 0.5, 0.5, 0.5], ["Cu", "4c", 0.25, 0.25, 0.25], ["Si", "4d", 0.75, 0.75, 0.75]], "relaxed_in": "r²SCAN", "starting_structure": "a calculated one from the Open Quantum Materials Database"}, "values": {"unscreened_plasma_energy_of_free_electrons_eV": 4.94, "polarisation_of_plasmon_and_onset": "in the direction in which the crystal conducts best", "lowest_plasmon_eV": 20.55, "interband_onset_eV": null, "reflectance_percent": {"450 nm": 47, "550 nm": 54, "633 nm": 58, "650 nm": 60}, "permittivity_at_633_nm": {"ε1": -5.7, "ε2": 15}, "interband_ε2": {"0.5 eV": 35, "0.75 eV": 51, "1 eV": 47, "1.25 eV": 46, "1.5 eV": 26, "2 eV": 15, "3 eV": 10, "5 eV": 8.2}, "plasmonic_quality_−ε1/ε2_at_633_nm": 0.38, "colour_CIELAB": {"L*": 78, "a*": 2, "b*": 7, "C*": 7}, "sunlight_absorbed_by_an_opaque_piece_percent": 38, "daylight_through_a_10_nm_film_percent": 30, "width_of_hyperbolic_range_eV": null, "absorption_of_a_small_sphere_in_water_um2_per_um3": {"400 to 700 nm": 20, "700 to 1350 nm": 4.2}, "mean_interband_ε2_from_800_to_2500_nm": 44}, "ground_state": {"method": "r²SCAN", "program": "dft", "energy_above_hull_meV_per_atom": 89, "magnetic_order": "antiferromagnetic"}, "notes_on_the_results": {"notes": ["The free electrons' plasma energy is 4.94 eV (5.4 at 43° from b, 5.4 at 35° from c and 3.9 at 55° from c). The plasmon is given for light polarised in the direction in which the crystal conducts best. That polarisation's ε₁ first rises through zero at 3.51 eV, but with an ε₂ of 8.4 that is too damped to count as a plasmon. The lowest zero that is sharp, or has little loss, is the plasmon at 20.55 eV.", "Up to 8 eV, the mean ε₂ of the transitions between bands has a local peak of 51 at 0.8 eV. For light polarised in the direction in which the crystal conducts best, the ε₂ of the transitions between bands is already over 1 at 0.3 eV, the lowest energy that is looked at, so no onset is given. A clear window, in which it stays under 1 just above the plasmon, is looked for only where the plasmon lies under 5 eV.", "At 633 nm, depending on the polarisation, the reflectance runs from 55 to 64%, a contrast of 9 points.", "The absorption of a small sphere of it in water has no strong, clear peak between 0.5 and 5 eV, but rises to 44 μm² per μm³ by 5 eV. The sphere's plasmon needs ε₁ near −3.5 and a small ε₂.", "From 0.44 eV to 0.87 eV, ε₁ is negative for one polarisation and positive for another, and that is the widest of several such stretches. But to count as hyperbolic it has to be larger in size than ε₂ in both, and no such range is 0.05 eV wide. Within that stretch it comes nearest at 0.56 eV, where ε is −48 + 47i at 36° from a and 35 + 68i at 55° from c.", "r²SCAN puts the filled d bands of Cu too high, so any transitions from them begin too low, in a true metal by some tenths of an eV. These are the figures of the magnetic order that is given, and can change much with that order. The plasma energy and colour can be far off if the moments are false. Its magnetic order, with its orbitals, has less symmetry than the structure, and so adds to any difference between polarisations. Domains, or warmth, would average that part out.", "The order of its spins splits polarisations that the structure makes alike, so its contrast between polarisations and any hyperbolic range may owe something to that order, and aren't given as values."]}, "run_times": {"this_property": ["r²SCAN single point with independent-particle optics (8 atoms, 864 k-points, 110 bands, k·p interpolation between the k-points, spin-polarised): 4.7 min on 4 vCPUs (Intel Xeon)."]}}